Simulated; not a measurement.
{"formula": "SrCaSn", "space_group": "P-62m", "property": "band gap", "method": {"name": "HSE06, without phonons or spin–orbit coupling, but for the values that name the coupling", "program": "dft", "known_error": "In our tests on 27 semiconductors to which it gave under 1 eV, HSE06 missed the measured gap by 0.2 eV on average."}, "notes": ["The change that spin–orbit coupling makes to the gap is from HSE06 made self-consistent with it."], "values": {"band_gap_eV": 0.31, "gap_type": "direct", "valence_top_at": "Γ", "conduction_bottom_at": "Γ", "least_direct_gap_eV": 0.31, "band_gap_with_spin_orbit_eV": 0.27, "least_direct_gap_with_spin_orbit_eV": 0.27}, "structure": {"cell": {"a": 8.489, "c": 5.063}, "sites": [["Sr", "3f", 0.4211, 0, 0], ["Ca", "3g", 0.7461, 0, 0.5], ["Sn", "1a", 0, 0, 0], ["Sn", "2d", "1/3", "2/3", 0.5]], "relaxed_in": "r²SCAN", "starting_structure": "a calculated one from the Open Quantum Materials Database"}, "ground_state": {"method": "r²SCAN", "program": "dft", "energy_above_hull_meV_per_atom": 31, "band_gap_eV": 0.16, "band_gap_with_spin_orbit_eV": 0.13, "magnetic_order": "none"}, "notes_on_the_results": {"notes": ["The coupling changes the ground state's gap by at most a third, and on average narrows its direct gaps by under a third of the least one, so the bands are taken not to be inverted by it.", "The remaining notes are on the crystal's structure and ground state.", "The crystal lies 31 meV per atom above another structure of this formula, a measured one (COD 1528699) in space group Pnma."]}, "run_times": {"this_property": ["HSE06 single point with band energies, 8 runs (9 atoms): from 10 s (16 k-points, bands at 2 k-points) to 2.2 min (96 k-points, bands at 3 k-points) on 16 vCPUs, summing to 5.5 min.", "HSE06+SOC single point (9 atoms, 36 k-points): 3.5 min on 16 vCPUs (Intel Xeon).", "HSE06+SOC single point with band energies, 2 runs (9 atoms, 36 k-points, bands at 3 k-points): 4.6 to 4.8 min each on 32 vCPUs (Intel Xeon).", "Together these used 7.4 vCPU-hours."]}}